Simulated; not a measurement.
{"formula": "Cu6ZnAl", "space_group": "P-6m2", "property": "relaxed structure and formation energy", "method": {"name": "r²SCAN", "program": "dft", "known_error": "On alloys and other crystals with few anions or none in our tests, it missed measured formation enthalpies by 0.05 eV per atom and volumes by 1.5% on average. Its competing phases and elements may have used any of our builds. Put on one zero, their energies agreed within 0.13 meV per atom in nine of ten, but about one magnetic run in fifty ended in another state."}, "notes": ["A learned potential took the relaxation's first steps, and DFT finished it. No distortion of lower symmetry was looked for, except any that an order of spins or orbitals brings, so the crystal may be unstable against one.", "The hull is built from a list of measured and predicted phases of these elements, in the same method. Most of those were relaxed by a learned potential and then loosely by DFT, which in a few left the potential's cell as it was.", "In our tests the cohesive energies of 22 transition metals missed by 0.4 eV per atom on average, and a compound carries its elements' errors in proportion.", "The states at the Fermi level are averaged over about 0.1 eV.", "A label such as Cu1 counts that element's sites, in the structure's order.", "The formation energy is relative to fcc Cu, hcp Zn and fcc Al.", "Our list of phases has no other structure of this formula, so none was compared."], "structure": {"cell": {"a": 5.134, "c": 4.195}, "sites": [["Cu", "3j", 0.501, 0.499, 0], ["Cu", "3k", 0.8319, 0.1681, 0.5], ["Zn", "1a", 0, 0, 0], ["Al", "1d", "1/3", "2/3", 0.5]], "relaxed_in": "r²SCAN", "before_relaxation": {"source": "a calculated one from the Open Quantum Materials Database", "space_group": "P-6m2", "cell": {"a": 5.181, "c": 4.24}, "sites": [["Cu", "3j", 0.5004, 0.4996, 0], ["Cu", "3k", 0.8319, 0.1681, 0.5], ["Zn", "1a", 0, 0, 0], ["Al", "1d", "1/3", "2/3", 0.5]]}}, "values": {"formation_energy_eV_per_atom": -0.137, "energy_above_hull_meV_per_atom": 1, "cohesive_energy_eV_per_atom": 3.69, "band_gap_eV": 0.0, "states_at_fermi_level_per_eV_per_atom": 0.29, "unenhanced_sommerfeld_coefficient_mJ_per_K2_per_mol_of_atoms": 0.69, "density_g_per_cm3": 8.21, "volume_Å3_per_atom": 11.97, "magnetic_order": "none", "dimensions_of_bonding": 3, "is_polar": false, "nearest_neighbours_Å": {"Cu–Cu": 2.54, "Cu–Al": 2.57, "Cu–Zn": 2.57}, "neighbours": {"Cu1": "8 Cu (2 at 2.55, 4 at 2.56 and 2 at 2.58 Å), 2 Zn at 2.57 Å and 2 Al at 2.57 Å [anticuboctahedron]", "Cu2": "8 Cu (2 at 2.54, 4 at 2.56 and 2 at 2.59 Å), 2 Al at 2.57 Å and 2 Zn at 2.58 Å [anticuboctahedron]", "Zn": "12 Cu (6 at 2.57 and 6 at 2.58 Å) [anticuboctahedron]", "Al": "12 Cu at 2.57 Å [anticuboctahedron]"}, "shortest_distances_of_other_pairs_Å": {"Zn–Al": 3.63}, "lowest_mixture_of_other_formulas": [{"formula": "Cu10Al3", "space_group": "P6_3/m", "share_of_atoms": 0.542, "formation_energy_eV_per_atom": -0.188, "structure_is_by_analogy": true}, {"formula": "Cu3Zn", "space_group": "Pm-3m", "share_of_atoms": 0.43, "formation_energy_eV_per_atom": -0.076, "structure_is_by_analogy": true}, {"formula": "Cu5Zn8", "space_group": "I-43m", "share_of_atoms": 0.029, "formation_energy_eV_per_atom": -0.126, "structure_is_from": "the Materials Project"}], "energy_above_that_mixture_meV_per_atom": 1}, "notes_on_the_results": {"notes": ["The relaxed crystal is itself among the listed phases, one from OQMD.", "No lower state came from starting with parallel spins."]}, "run_times": {"relaxation_and_ground_state": ["The learned potential PET-MAD, first guess at the structure, which DFT may not use (8 atoms): 9 s on 4 vCPUs (AMD EPYC).", "r²SCAN single point, 5 runs (8 atoms): from 9 s (441 k-points, spin-polarised, light settings) to 32 s (1,200 k-points) on 4 vCPUs, summing to 89 s.", "r²SCAN relaxation (8 atoms, 576 k-points, 6 steps): 29 s on 4 vCPUs (Intel Xeon).", "r²SCAN relaxation (8 atoms, 1,200 k-points, 5 steps): 18 s on 16 vCPUs (Intel Xeon).", "r²SCAN single point with band energies (8 atoms, 640 k-points, bands at 209 k-points): 20 s on 4 vCPUs (AMD EPYC).", "Together these used 15 vCPU-minutes."]}}